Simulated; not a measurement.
{"formula": "Ba8ZnGe2", "space_group": "C2/m", "property": "relaxed structure and formation energy", "method": {"name": "r²SCAN", "program": "dft", "known_error": "On alloys and other crystals with few anions or none in our tests, it missed measured formation enthalpies by 0.05 eV per atom and volumes by 1.5% on average. Its competing phases and elements may have used any of our builds. Put on one zero, their energies agreed within 0.13 meV per atom in nine of ten, but about one magnetic run in fifty ended in another state."}, "notes": ["A learned potential took the relaxation's first steps, and DFT finished it. No distortion of lower symmetry was looked for, except any that an order of spins or orbitals brings, so the crystal may be unstable against one.", "The hull is built from a list of measured and predicted phases of these elements, in the same method. Most of those were relaxed by a learned potential and then loosely by DFT, which in a few left the potential's cell as it was.", "The states at the Fermi level are averaged over about 0.1 eV.", "A label such as Ba1 counts that element's sites, in the structure's order.", "The formation energy is relative to bcc Ba, hcp Zn and diamond Ge.", "Our list of phases has no other structure of this formula, so none was compared.", "r²SCAN can give a metal moments that are too large, or that the real one lacks, and can choose the wrong order."], "structure": {"cell": {"a": 21.301, "b": 5.693, "c": 8.003, "beta": 101.94}, "sites": [["Ba", "4i", 0.0914, 0, 0.4391], ["Ba", "4i", 0.1659, 0, 0.9602], ["Ba", "4i", 0.2899, 0, 0.6745], ["Ba", "4i", 0.4596, 0, 0.2006], ["Zn", "2a", 0, 0, 0], ["Ge", "4i", 0.303, 0, 0.2714]], "relaxed_in": "r²SCAN", "before_relaxation": {"source": "a calculated one from the Alexandria database", "space_group": "C2/m", "cell": {"a": 21.653, "b": 5.67, "c": 8.04, "beta": 103.69}, "sites": [["Ba", "4i", 0.0927, 0, 0.4438], ["Ba", "4i", 0.1675, 0, 0.963], ["Ba", "4i", 0.2912, 0, 0.6735], ["Ba", "4i", 0.4602, 0, 0.2032], ["Zn", "2a", 0, 0, 0], ["Ge", "4i", 0.3071, 0, 0.2737]]}}, "values": {"formation_energy_eV_per_atom": -0.333, "energy_above_hull_meV_per_atom": 57, "cohesive_energy_eV_per_atom": 2.65, "band_gap_eV": 0.0, "states_at_fermi_level_per_eV_per_atom": 0.36, "unenhanced_sommerfeld_coefficient_mJ_per_K2_per_mol_of_atoms": 0.85, "density_g_per_cm3": 4.58, "volume_Å3_per_atom": 43.16, "magnetic_order": "antiferromagnetic", "kind_of_order_is_decided_in_this_method": true, "net_moment_μB_per_formula_unit": 0.0, "dimensions_of_bonding": 3, "is_polar": false, "nearest_neighbours_Å": {"Ba–Ge": 3.29, "Ba–Zn": 3.46}, "neighbours": {"Ba1": "1 Zn at 3.65 Å, 10 Ba at 4.04 to 4.44 Å and 2 Ge at 4.05 Å", "Ba2": "3 Ge (1 at 3.42 and 2 at 3.53 Å), 1 Zn at 3.61 Å and 9 Ba at 3.83 to 4.52 Å", "Ba3": "3 Ge (1 at 3.29 and 2 at 3.54 Å) and 8 Ba at 3.83 to 4.26 Å", "Ba4": "2 Zn at 3.46 Å, 1 Ge at 3.50 Å and 7 Ba at 3.93 to 4.35 Å", "Zn": "8 Ba (4 at 3.46, 2 at 3.61 and 2 at 3.65 Å) [cube]", "Ge": "9 Ba (7 at 3.29 to 3.54 and 2 at 4.05 Å) [1 more Ba at 4.73 Å]"}, "lowest_mixture_of_other_formulas": [{"formula": "Ba2Ge", "space_group": "Pnma", "share_of_atoms": 0.545, "formation_energy_eV_per_atom": -0.64, "structure_is_from": "the Materials Project"}, {"formula": "Ba2Zn", "space_group": "I4/mmm", "share_of_atoms": 0.273, "formation_energy_eV_per_atom": -0.149, "structure_is_from": "the Materials Project"}, {"formula": "Ba", "share_of_atoms": 0.182}], "energy_above_that_mixture_meV_per_atom": 57}, "run_times": {"relaxation_and_ground_state": ["The learned potential PET-MAD, first guess at the structure, which DFT may not use (11 atoms): 11 s on 4 vCPUs (Intel Xeon).", "r²SCAN single point (11 atoms, 24 k-points, spin-polarised): 27 s on 4 vCPUs (AMD EPYC).", "r²SCAN single point, 9 runs (light settings): from 8 s (11 atoms, 135 k-points) to 69 s (22 atoms, 60 k-points, spin-polarised) on 16 vCPUs (AMD EPYC), summing to 5.1 min.", "r²SCAN relaxation, 3 runs (spin-polarised): from 41 s (11 atoms, 200 k-points, 2 steps) to 2.5 min (22 atoms, 100 k-points, 5 steps) on 16 vCPUs (AMD EPYC), summing to 4.1 min.", "r²SCAN single point with band energies (22 atoms, 100 k-points, bands at 92 k-points, spin-polarised): 3.0 min on 16 vCPUs (AMD EPYC).", "Together these used 3.3 vCPU-hours."]}}